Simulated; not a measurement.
{"formula": "BaV2O5(SeO3)", "space_group": "Pnma", "property": "the gap and the moments in a hybrid functional", "method": {"name": "a hybrid functional, starting from the crystal as relaxed in r²SCAN", "program": "dft", "settings": {"hybrid": "r2SCAN0"}, "run_in": "r²SCAN0", "as_run": ["The DFT code calculated the crystal as relaxed in r²SCAN, with no atom moved, in r²SCAN0, which has 25% exact exchange at every range, with the rest of exchange and correlation from r²SCAN."], "in_general": "Bands and any moments are made self-consistent in the hybrid from the ground state's magnetic order, with atoms held and without spin–orbit coupling. The less a crystal screens, the more exact exchange it needs. In our tests against 125 nonmagnetic solids' measured gaps, HSE06 was mostly nearer where PBE0 gave under 5 eV, which averaged 0.5 too wide. PBE0 was nearer above. Beyond 6.5 eV both fell short. The DFT code gives the levels and the moments, and our own scripts find the band edges among them."}, "notes": ["The DFT code calculated the crystal as relaxed in r²SCAN, with no atom moved, in r²SCAN0, which has 25% exact exchange at every range, with the rest of exchange and correlation from r²SCAN."], "values": {"band_gap_by_r²SCAN0_in_eV": 4.2}, "structure": {"cell": {"a": 14.051, "b": 5.366, "c": 9.02}, "sites": [["Ba", "4c", 0.0784, 0.25, 0.199], ["V", "4c", 0.2868, 0.25, 0.4404], ["V", "4c", 0.3391, 0.25, 0.0313], ["Se", "4c", 0.1021, 0.25, 0.7798], ["O", "4c", 0.2754, 0.25, 0.1878], ["O", "4c", 0.3043, 0.25, 0.614], ["O", "4c", 0.451, 0.25, 0.079], ["O", "4c", 0.4851, 0.25, 0.7373], ["O", "8d", 0.112, 0.0041, 0.9061], ["O", "8d", 0.1932, 0.0133, 0.4226]], "relaxed_in": "r²SCAN", "starting_structure": "a measured one from the Crystallography Open Database"}, "notes_on_the_results": {"notes": ["Band gap (r²SCAN0): 4.20 eV, indirect, from the zone-boundary point k = (0, 0.5, 0.5) to Γ. The least direct gap is 4.27 eV, at Γ. r²SCAN's own gap is 2.13 eV, and its least direct gap is 2.20 eV. Here k is in the reciprocal axes of the conventional cell."]}, "run_times": {"this_calculation": ["r²SCAN0 single point with band energies (48 atoms, 20 k-points, bands at 6 k-points): 89 s on 32 vCPUs (AMD EPYC)."]}}